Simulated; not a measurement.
{"material": "amorphous P₀.₇Y₀.₃O₁.₆N₀.₄ on GaN", "family": "amorphous insulators on GaN and silicon carbide", "design": {"channel": "GaN", "host": "P", "guest": "Y", "share": 0.3, "nitrogen": 0.2}, "what": "one periodic stack of amorphous P₀.₇Y₀.₃O₁.₆N₀.₄ and GaN(0001), with two interfaces", "formula": "Ga120Y12H18N138O70P28", "method": "Quenched from the melt with the learned potential PET-MAD, and partly relaxed in r²SCAN with the channel's inner planes held. The barriers use this stack's line-up, HSE06 edges for the channel, and dielectric-dependent PBE0 edges for the vibrating glass. The channel is two mirrored halves, whose backs are capped with hydrogen and face each other across a gap.", "check_against_measurements": {"summary": "Barriers for holes were compared with 18 photoemission values from three groups, mostly of simple oxides on GaN. A change of insulator within one group's values was 0.63 eV off, against 1.03 eV for predicting no change, but among the metal oxides alone it was hardly better than predicting no change. Barriers for electrons failed the same check (1.6 eV off, no better than no change), and oxynitrides, the interface's own dipole and the other properties are unchecked.", "properties": {"barrier for holes": {"bar": "missed, with an error in a change of 0.63 eV, where 0.5 was allowed and predicting no change gives 1.03", "least_change_taken_as_resolved": "0.65 eV"}}, "failed": {"barrier for electrons": "an error in a change of 1.63 eV, against a bar of 0.50 and 1.60 for predicting no change"}}, "known_limit": "Against 12 measured cases on GaN and SiC, ten of this method's conduction edges were within about 0.8 eV, as often high as low. MgO's was about 3 eV too low, and that of an oxide of Al and Ti 1.5 eV too high. So a change in the barrier for electrons between insulators was no better than predicting none.", "caveats": ["By our own rule, a cell is partly crystallised if its cations' strongest Bragg peak is over half a perfect crystal's. Glassy ones have 0.15 to 0.4 of it, and some lie between.", "The hybrid's gaps of these glasses can miss those of real films by about 2 eV either way. Silica's is 9.9 eV against a measured 8.9 (Afanas'ev and Stesmans, 2000), and MgO's barriers on GaN are 2.3 eV for holes and 0.1 for electrons, against a measured 1.2 and 2.8 (Supardan and colleagues, 2019)."], "quench_ps": 13.8, "partly_crystallised": false, "strongest_bragg_peak_of_the_cations": 0.239, "barriers_ev": {"electrons": 3.113, "holes": 1.197}, "r2scan_gap_at_one_k_point_ev": 0.024, "largest_force_left_ev_angstrom": 0.03, "structure_from_learned_potential": {"lattice_angstrom": [[9.567, 5.524, 0.0], [-9.567, 5.524, 0.0], [0.0, 0.0, 47.976]], "sites_fractional": [["Ga", 0.0012, 0.4982, 0.583], ["Ga", 0.1586, 0.8175, 0.59], ["Ga", 0.9998, 0.9991, 0.5826], ["Ga", 0.1665, 0.3356, 0.5842], ["Ga", 0.3335, 0.6685, 0.5876], ["Ga", 0.3332, 0.167, 0.5846], ["Ga", 0.5007, 0.5038, 0.5845], ["Ga", 0.6685, 0.8377, 0.583], ["Ga", 0.5026, 0.0007, 0.5863], ["Ga", 0.6718, 0.34, 0.5844], ["Ga", 0.8306, 0.666, 0.5827], ["Ga", 0.8365, 0.1673, 0.583], ["N", 0.1689, 0.6671, 0.5711], ["N", 0.3284, 0.9947, 0.575], ["N", 0.1676, 0.1672, 0.5713], ["N", 0.3329, 0.5021, 0.5715], ["N", 0.5012, 0.8366, 0.5717], ["N", 0.5003, 0.3332, 0.5717], ["N", 0.6639, 0.6687, 0.5706], ["N", 0.8354, 0.0015, 0.5692], ["N", 0.6689, 0.1702, 0.5722], ["N", 0.8349, 0.5024, 0.5698], ["N", 0.0018, 0.8319, 0.5722], ["N", 0.0013, 0.3308, 0.5702], ["Ga", 0.1679, 0.6678, 0.5312], ["Ga", 0.3317, 0.9979, 0.5323], ["Ga", 0.1669, 0.1673, 0.5305], ["Ga", 0.3331, 0.5012, 0.5311], ["Ga", 0.4993, 0.8333, 0.5312], ["Ga", 0.5002, 0.3334, 0.5309], ["Ga", 0.6659, 0.6668, 0.5302], ["Ga", 0.8334, 0.0001, 0.5296], ["Ga", 0.6667, 0.167, 0.531], ["Ga", 0.8337, 0.5001, 0.53], ["Ga", 0.0014, 0.8328, 0.5311], ["Ga", 0.0006, 0.3332, 0.5301], ["N", 0.0, 0.5, 0.5173], ["N", 0.1667, 0.8333, 0.5173], ["N", 0.0, 0.0, 0.5173], ["N", 0.1667, 0.3333, 0.5173], ["N", 0.3333, 0.6667, 0.5173], ["N", 0.3333, 0.1667, 0.5173], ["N", 0.5, 0.5, 0.5173], ["N", 0.6667, 0.8333, 0.5173], ["N", 0.5, 0.0, 0.5173], ["N", 0.6667, 0.3333, 0.5173], ["N", 0.8333, 0.6667, 0.5173], ["N", 0.8333, 0.1667, 0.5173], ["Ga", 0.0, 0.5, 0.4766], ["Ga", 0.1667, 0.8333, 0.4766], ["Ga", 0.0, 0.0, 0.4766], ["Ga", 0.1667, 0.3333, 0.4766], ["Ga", 0.3333, 0.6667, 0.4766], ["Ga", 0.3333, 0.1667, 0.4766], ["Ga", 0.5, 0.5, 0.4766], ["Ga", 0.6667, 0.8333, 0.4766], ["Ga", 0.5, 0.0, 0.4766], ["Ga", 0.6667, 0.3333, 0.4766], ["Ga", 0.8333, 0.6667, 0.4766], ["Ga", 0.8333, 0.1667, 0.4766], ["N", 0.1667, 0.6667, 0.4632], ["N", 0.3333, 1.0, 0.4632], ["N", 0.1667, 0.1667, 0.4632], ["N", 0.3333, 0.5, 0.4632], ["N", 0.5, 0.8333, 0.4632], ["N", 0.5, 0.3333, 0.4632], ["N", 0.6667, 0.6667, 0.4632], ["N", 0.8333, 1.0, 0.4632], ["N", 0.6667, 0.1667, 0.4632], ["N", 0.8333, 0.5, 0.4632], ["N", 0.0, 0.8333, 0.4632], ["N", 1.0, 0.3333, 0.4632], ["Ga", 0.1667, 0.6667, 0.4224], ["Ga", 0.3333, 1.0, 0.4224], ["Ga", 0.1667, 0.1667, 0.4224], ["Ga", 0.3333, 0.5, 0.4224], ["Ga", 0.5, 0.8333, 0.4224], ["Ga", 0.5, 0.3333, 0.4224], ["Ga", 0.6667, 0.6667, 0.4224], ["Ga", 0.8333, 1.0, 0.4224], ["Ga", 0.6667, 0.1667, 0.4224], ["Ga", 0.8333, 0.5, 0.4224], ["Ga", 0.0, 0.8333, 0.4224], ["Ga", 1.0, 0.3333, 0.4224], ["N", 0.0, 0.5, 0.4091], ["N", 0.1667, 0.8333, 0.4091], ["N", 0.0, 0.0, 0.4091], ["N", 0.1667, 0.3333, 0.4091], ["N", 0.3333, 0.6667, 0.4091], ["N", 0.3333, 0.1667, 0.4091], ["N", 0.5, 0.5, 0.4091], ["N", 0.6667, 0.8333, 0.4091], ["N", 0.5, 0.0, 0.4091], ["N", 0.6667, 0.3333, 0.4091], ["N", 0.8333, 0.6667, 0.4091], ["N", 0.8333, 0.1667, 0.4091], ["Ga", 0.0, 0.5, 0.3683], ["Ga", 0.1667, 0.8333, 0.3683], ["Ga", 0.0, 0.0, 0.3683], ["Ga", 0.1667, 0.3333, 0.3683], ["Ga", 0.3333, 0.6667, 0.3683], ["Ga", 0.3333, 0.1667, 0.3683], ["Ga", 0.5, 0.5, 0.3683], ["Ga", 0.6667, 0.8333, 0.3683], ["Ga", 0.5, 0.0, 0.3683], ["Ga", 0.6667, 0.3333, 0.3683], ["Ga", 0.8333, 0.6667, 0.3683], ["Ga", 0.8333, 0.1667, 0.3683], ["N", 0.1667, 0.6667, 0.3549], ["N", 0.3333, 1.0, 0.3549], ["N", 0.1667, 0.1667, 0.3549], ["N", 0.3333, 0.5, 0.3549], ["N", 0.5, 0.8333, 0.3549], ["N", 0.5, 0.3333, 0.3549], ["N", 0.6667, 0.6667, 0.3549], ["N", 0.8333, 1.0, 0.3549], ["N", 0.6667, 0.1667, 0.3549], ["N", 0.8333, 0.5, 0.3549], ["N", 0.0, 0.8333, 0.3549], ["N", 1.0, 0.3333, 0.3549], ["H", 0.3333, 1.0, 0.3337], ["H", 0.1667, 0.1667, 0.3337], ["H", 0.3333, 0.5, 0.3337], ["H", 0.5, 0.8333, 0.3337], ["H", 0.6667, 0.6667, 0.3337], ["H", 0.6667, 0.1667, 0.3337], ["H", 0.8333, 0.5, 0.3337], ["H", 0.0, 0.8333, 0.3337], ["H", 1.0, 0.3333, 0.3337], ["Ga", 0.0027, 0.5026, 0.9997], ["Ga", 0.1726, 0.8444, 0.9989], ["Ga", 0.9971, 0.007, 0.9983], ["Ga", 0.173, 0.3311, 0.9966], ["Ga", 0.3259, 0.6581, 0.9966], ["Ga", 0.3381, 0.1697, 0.0027], ["Ga", 0.4985, 0.4967, 0.0018], ["Ga", 0.6674, 0.8336, 0.0012], ["Ga", 0.5007, 0.0018, 0.0006], ["Ga", 0.668, 0.3356, 0.0015], ["Ga", 0.8342, 0.6674, 0.0015], ["Ga", 0.828, 0.1602, 0.999], ["N", 0.1661, 0.6725, 0.0121], ["N", 0.3358, 0.0022, 0.0154], ["N", 0.1669, 0.1654, 0.0136], ["N", 0.3313, 0.497, 0.0136], ["N", 0.4949, 0.8286, 0.0115], ["N", 0.5046, 0.3355, 0.0155], ["N", 0.6656, 0.6648, 0.0135], ["N", 0.832, 0.9998, 0.0151], ["N", 0.6674, 0.1688, 0.0136], ["N", 0.8365, 0.5013, 0.0149], ["N", 0.0008, 0.8394, 0.0116], ["N", 0.0021, 0.3312, 0.0102], ["Ga", 0.1671, 0.6681, 0.0531], ["Ga", 0.3335, 0.0, 0.0548], ["Ga", 0.166, 0.1666, 0.0537], ["Ga", 0.3321, 0.4993, 0.0536], ["Ga", 0.4984, 0.8319, 0.0531], ["Ga", 0.5009, 0.3336, 0.0551], ["Ga", 0.6664, 0.6663, 0.0542], ["Ga", 0.8338, 0.0003, 0.0545], ["Ga", 0.667, 0.1668, 0.054], ["Ga", 0.834, 0.5, 0.0546], ["Ga", 0.0011, 0.8354, 0.0531], ["Ga", 0.0007, 0.3325, 0.0526], ["N", 0.0, 0.5, 0.0675], ["N", 0.1667, 0.8333, 0.0675], ["N", 0.0, 0.0, 0.0675], ["N", 0.1667, 0.3333, 0.0675], ["N", 0.3333, 0.6667, 0.0675], ["N", 0.3333, 0.1667, 0.0675], ["N", 0.5, 0.5, 0.0675], ["N", 0.6667, 0.8333, 0.0675], ["N", 0.5, 0.0, 0.0675], ["N", 0.6667, 0.3333, 0.0675], ["N", 0.8333, 0.6667, 0.0675], ["N", 0.8333, 0.1667, 0.0675], ["Ga", 0.0, 0.5, 0.1083], ["Ga", 0.1667, 0.8333, 0.1083], ["Ga", 0.0, 0.0, 0.1083], ["Ga", 0.1667, 0.3333, 0.1083], ["Ga", 0.3333, 0.6667, 0.1083], ["Ga", 0.3333, 0.1667, 0.1083], ["Ga", 0.5, 0.5, 0.1083], ["Ga", 0.6667, 0.8333, 0.1083], ["Ga", 0.5, 0.0, 0.1083], ["Ga", 0.6667, 0.3333, 0.1083], ["Ga", 0.8333, 0.6667, 0.1083], ["Ga", 0.8333, 0.1667, 0.1083], ["N", 0.1667, 0.6667, 0.1216], ["N", 0.3333, 1.0, 0.1216], ["N", 0.1667, 0.1667, 0.1216], ["N", 0.3333, 0.5, 0.1216], ["N", 0.5, 0.8333, 0.1216], ["N", 0.5, 0.3333, 0.1216], ["N", 0.6667, 0.6667, 0.1216], ["N", 0.8333, 1.0, 0.1216], ["N", 0.6667, 0.1667, 0.1216], ["N", 0.8333, 0.5, 0.1216], ["N", 0.0, 0.8333, 0.1216], ["N", 1.0, 0.3333, 0.1216], ["Ga", 0.1667, 0.6667, 0.1624], ["Ga", 0.3333, 1.0, 0.1624], ["Ga", 0.1667, 0.1667, 0.1624], ["Ga", 0.3333, 0.5, 0.1624], ["Ga", 0.5, 0.8333, 0.1624], ["Ga", 0.5, 0.3333, 0.1624], ["Ga", 0.6667, 0.6667, 0.1624], ["Ga", 0.8333, 1.0, 0.1624], ["Ga", 0.6667, 0.1667, 0.1624], ["Ga", 0.8333, 0.5, 0.1624], ["Ga", 0.0, 0.8333, 0.1624], ["Ga", 1.0, 0.3333, 0.1624], ["N", 0.0, 0.5, 0.1757], ["N", 0.1667, 0.8333, 0.1757], ["N", 0.0, 0.0, 0.1757], ["N", 0.1667, 0.3333, 0.1757], ["N", 0.3333, 0.6667, 0.1757], ["N", 0.3333, 0.1667, 0.1757], ["N", 0.5, 0.5, 0.1757], ["N", 0.6667, 0.8333, 0.1757], ["N", 0.5, 0.0, 0.1757], ["N", 0.6667, 0.3333, 0.1757], ["N", 0.8333, 0.6667, 0.1757], ["N", 0.8333, 0.1667, 0.1757], ["Ga", 0.0, 0.5, 0.2165], ["Ga", 0.1667, 0.8333, 0.2165], ["Ga", 0.0, 0.0, 0.2165], ["Ga", 0.1667, 0.3333, 0.2165], ["Ga", 0.3333, 0.6667, 0.2165], ["Ga", 0.3333, 0.1667, 0.2165], ["Ga", 0.5, 0.5, 0.2165], ["Ga", 0.6667, 0.8333, 0.2165], ["Ga", 0.5, 0.0, 0.2165], ["Ga", 0.6667, 0.3333, 0.2165], ["Ga", 0.8333, 0.6667, 0.2165], ["Ga", 0.8333, 0.1667, 0.2165], ["N", 0.1667, 0.6667, 0.2299], ["N", 0.3333, 1.0, 0.2299], ["N", 0.1667, 0.1667, 0.2299], ["N", 0.3333, 0.5, 0.2299], ["N", 0.5, 0.8333, 0.2299], ["N", 0.5, 0.3333, 0.2299], ["N", 0.6667, 0.6667, 0.2299], ["N", 0.8333, 1.0, 0.2299], ["N", 0.6667, 0.1667, 0.2299], ["N", 0.8333, 0.5, 0.2299], ["N", 0.0, 0.8333, 0.2299], ["N", 1.0, 0.3333, 0.2299], ["H", 0.3333, 1.0, 0.2511], ["H", 0.1667, 0.1667, 0.2511], ["H", 0.3333, 0.5, 0.2511], ["H", 0.5, 0.8333, 0.2511], ["H", 0.6667, 0.6667, 0.2511], ["H", 0.6667, 0.1667, 0.2511], ["H", 0.8333, 0.5, 0.2511], ["H", 0.0, 0.8333, 0.2511], ["H", 1.0, 0.3333, 0.2511], ["O", 0.8414, 0.4796, 0.8717], ["O", 0.2253, 0.2359, 0.7169], ["O", 0.5322, 0.0396, 0.6236], ["O", 0.7796, 0.6415, 0.6199], ["P", 0.5228, 0.6502, 0.7325], ["O", 0.8099, 0.327, 0.8316], ["N", 0.5643, 0.0476, 0.832], ["O", 0.843, 0.2002, 0.7629], ["P", 0.0774, 0.1529, 0.6989], ["O", 0.8668, 0.1505, 0.6215], ["N", 0.2198, 0.6843, 0.7945], ["O", 0.1549, 0.8778, 0.807], ["O", 0.1312, 0.064, 0.9235], ["O", 0.1019, 0.002, 0.7672], ["P", 0.3117, 0.6751, 0.8212], ["Y", 0.7985, 0.5445, 0.7023], ["Y", 0.4025, 0.8062, 0.759], ["P", 0.046, 0.6116, 0.6407], ["P", 0.3677, 0.3208, 0.9486], ["P", 0.9415, 0.568, 0.8969], ["Y", 0.6865, 0.8711, 0.6936], ["O", 0.4715, 0.4551, 0.9645], ["P", 0.0745, 0.9706, 0.7967], ["O", 0.9745, 0.9939, 0.6213], ["Y", 0.9135, 0.3336, 0.6616], ["O", 0.9655, 0.0367, 0.715], ["O", 0.3335, 0.6101, 0.8916], ["N", 0.2048, 0.29, 0.9576], ["O", 0.9983, 0.6879, 0.7727], ["N", 0.3753, 0.3001, 0.7596], ["O", 0.3154, 0.1894, 0.6248], ["O", 0.5328, 0.1898, 0.7615], ["O", 0.756, 0.092, 0.9637], ["P", 0.7527, 0.519, 0.6393], ["O", 0.3678, 0.0499, 0.9202], ["P", 0.3233, 0.3295, 0.6335], ["O", 0.1309, 0.1082, 0.674], ["O", 0.2423, 0.846, 0.742], ["O", 0.2131, 0.915, 0.9622], ["P", 0.5505, 0.0626, 0.6555], ["O", 0.9933, 0.7191, 0.892], ["O", 0.7509, 0.6138, 0.7947], ["P", 0.8478, 0.0061, 0.6317], ["O", 0.5167, 0.2334, 0.8192], ["O", 0.3776, 0.3415, 0.9181], ["P", 0.7772, 0.3211, 0.8621], ["O", 0.3631, 0.3733, 0.665], ["N", 0.8917, 0.5604, 0.6573], ["N", 0.2494, 0.6933, 0.8489], ["O", 0.1491, 0.6076, 0.7246], ["O", 0.8686, 0.3947, 0.7039], ["O", 0.2266, 0.8205, 0.6907], ["O", 0.0409, 0.5188, 0.9039], ["Y", 0.9998, 0.378, 0.7326], ["Y", 0.2063, 0.967, 0.6604], ["N", 0.3737, 0.1872, 0.9635], ["P", 0.1297, 0.166, 0.8423], ["O", 0.8166, 0.4355, 0.7784], ["O", 0.9308, 0.8886, 0.8092], ["O", 0.7091, 0.8438, 0.9641], ["P", 0.294, 0.3525, 0.7395], ["P", 0.3414, 0.7406, 0.8779], ["O", 0.8408, 0.6402, 0.9634], ["N", 0.4658, 0.4689, 0.6231], ["N", 0.5026, 0.8493, 0.8703], ["O", 0.1194, 0.5771, 0.665], ["P", 0.1034, 0.7248, 0.7987], ["O", 0.091, 0.0618, 0.8663], ["O", 0.0443, 0.2744, 0.6937], ["O", 0.8302, 0.2481, 0.8802], ["P", 0.7468, 0.0452, 0.7538], ["O", 0.6908, 0.1876, 0.6627], ["P", 0.3562, 0.0395, 0.9511], ["N", 0.1208, 0.7743, 0.6296], ["P", 0.8613, 0.5759, 0.7907], ["P", 0.0836, 0.1535, 0.938], ["O", 0.6949, 0.3814, 0.6224], ["P", 0.5607, 0.903, 0.8404], ["Y", 0.7041, 0.797, 0.7977], ["O", 0.2882, 0.5166, 0.8187], ["O", 0.0106, 0.1925, 0.8383], ["Y", 0.3528, 0.7115, 0.6674], ["N", 0.4735, 0.7502, 0.7199], ["O", 0.8437, 0.0082, 0.6629], ["O", 0.6139, 0.2523, 0.8669], ["O", 0.7203, 0.0393, 0.7229], ["N", 0.6456, 0.5018, 0.664], ["N", 0.9634, 0.0564, 0.9612], ["N", 0.5269, 0.66, 0.6678], ["P", 0.1508, 0.7472, 0.7185], ["O", 0.4268, 0.0771, 0.6656], ["O", 0.1894, 0.326, 0.6238], ["Y", 0.6819, 0.2071, 0.7956], ["O", 0.6053, 0.3927, 0.7285], ["O", 0.5223, 0.6607, 0.765], ["O", 0.3509, 0.6967, 0.624], ["O", 0.607, 0.9988, 0.7706], ["O", 0.8211, 0.5078, 0.9207], ["O", 0.2621, 0.5871, 0.9627], ["Y", 0.1953, 0.9501, 0.8916], ["P", 0.4997, 0.1411, 0.8441], ["N", 0.4768, 0.7826, 0.8147], ["O", 0.4733, 0.0185, 0.9634], ["O", 0.6654, 0.6784, 0.7213], ["O", 0.7137, 0.9307, 0.8367], ["O", 0.7103, 0.8843, 0.6204], ["N", 0.7888, 0.9767, 0.917], ["O", 0.2765, 0.8034, 0.8964], ["O", 0.4084, 0.488, 0.7238], ["O", 0.1885, 0.3795, 0.7532], ["O", 0.0421, 0.2322, 0.9168], ["P", 0.3741, 0.4605, 0.8382], ["O", 0.1658, 0.1044, 0.8154], ["Y", 0.8781, 0.0796, 0.8789], ["P", 0.5051, 0.2958, 0.7492], ["P", 0.8298, 0.5039, 0.953], ["O", 0.7956, 0.947, 0.7646], ["O", 0.0005, 0.7193, 0.716], ["O", 0.969, 0.6183, 0.8173], ["Y", 0.1998, 0.4788, 0.9248], ["P", 0.518, 0.5277, 0.6562], ["O", 0.5406, 0.9306, 0.6692], ["P", 0.7952, 0.9878, 0.9489], ["N", 0.0024, 0.4811, 0.6206], ["N", 0.2786, 0.3078, 0.8462], ["O", 0.3622, 0.0665, 0.8588], ["O", 0.9608, 0.4959, 0.9613], ["O", 0.6974, 0.3739, 0.963]]}, "structure_after_r2scan": {"lattice_angstrom": [[9.567, 5.524, 0.0], [-9.567, 5.524, 0.0], [0.0, 0.0, 47.976]], "sites_fractional": [["Ga", 0.0017, 0.4988, 0.5832], ["Ga", 0.1585, 0.8179, 0.5901], ["Ga", 0.9997, 0.9994, 0.5828], ["Ga", 0.1674, 0.3352, 0.5841], ["Ga", 0.3346, 0.6693, 0.5876], ["Ga", 0.3332, 0.1669, 0.5846], ["Ga", 0.5008, 0.5039, 0.5842], ["Ga", 0.669, 0.8384, 0.5831], ["Ga", 0.503, 0.0018, 0.5862], ["Ga", 0.6714, 0.3398, 0.5843], ["Ga", 0.8306, 0.6662, 0.5827], ["Ga", 0.8366, 0.1678, 0.583], ["N", 0.1691, 0.6675, 0.5714], ["N", 0.3286, 0.995, 0.5751], ["N", 0.1676, 0.1671, 0.5713], ["N", 0.333, 0.5023, 0.5715], ["N", 0.5016, 0.8372, 0.5719], ["N", 0.5004, 0.3332, 0.5717], ["N", 0.6644, 0.6693, 0.5707], ["N", 0.8358, 0.0022, 0.5692], ["N", 0.6693, 0.1708, 0.5721], ["N", 0.8354, 0.5027, 0.5699], ["N", 0.0018, 0.8323, 0.5724], ["N", 0.0022, 0.3319, 0.5705], ["Ga", 0.1679, 0.6678, 0.5313], ["Ga", 0.3317, 0.9979, 0.5323], ["Ga", 0.1669, 0.1672, 0.5305], ["Ga", 0.3331, 0.5013, 0.531], ["Ga", 0.4994, 0.8334, 0.5312], ["Ga", 0.5002, 0.3334, 0.5308], ["Ga", 0.6659, 0.667, 0.5302], ["Ga", 0.8335, 0.0002, 0.5296], ["Ga", 0.6667, 0.1671, 0.531], ["Ga", 0.8338, 0.5002, 0.53], ["Ga", 0.0014, 0.8329, 0.5312], ["Ga", 0.0007, 0.3334, 0.5302], ["N", 0.0, 0.5, 0.5173], ["N", 0.1667, 0.8333, 0.5173], ["N", 0.0, 0.0, 0.5173], ["N", 0.1667, 0.3333, 0.5173], ["N", 0.3333, 0.6667, 0.5173], ["N", 0.3333, 0.1667, 0.5173], ["N", 0.5, 0.5, 0.5173], ["N", 0.6667, 0.8333, 0.5173], ["N", 0.5, 0.0, 0.5173], ["N", 0.6667, 0.3333, 0.5173], ["N", 0.8333, 0.6667, 0.5173], ["N", 0.8333, 0.1667, 0.5173], ["Ga", 0.0, 0.5, 0.4766], ["Ga", 0.1667, 0.8333, 0.4766], ["Ga", 0.0, 0.0, 0.4766], ["Ga", 0.1667, 0.3333, 0.4766], ["Ga", 0.3333, 0.6667, 0.4766], ["Ga", 0.3333, 0.1667, 0.4766], ["Ga", 0.5, 0.5, 0.4766], ["Ga", 0.6667, 0.8333, 0.4766], ["Ga", 0.5, 0.0, 0.4766], ["Ga", 0.6667, 0.3333, 0.4766], ["Ga", 0.8333, 0.6667, 0.4766], ["Ga", 0.8333, 0.1667, 0.4766], ["N", 0.1667, 0.6667, 0.4632], ["N", 0.3333, 1.0, 0.4632], ["N", 0.1667, 0.1667, 0.4632], ["N", 0.3333, 0.5, 0.4632], ["N", 0.5, 0.8333, 0.4632], ["N", 0.5, 0.3333, 0.4632], ["N", 0.6667, 0.6667, 0.4632], ["N", 0.8333, 1.0, 0.4632], ["N", 0.6667, 0.1667, 0.4632], ["N", 0.8333, 0.5, 0.4632], ["N", 0.0, 0.8333, 0.4632], ["N", 1.0, 0.3333, 0.4632], ["Ga", 0.1667, 0.6667, 0.4224], ["Ga", 0.3333, 1.0, 0.4224], ["Ga", 0.1667, 0.1667, 0.4224], ["Ga", 0.3333, 0.5, 0.4224], ["Ga", 0.5, 0.8333, 0.4224], ["Ga", 0.5, 0.3333, 0.4224], ["Ga", 0.6667, 0.6667, 0.4224], ["Ga", 0.8333, 1.0, 0.4224], ["Ga", 0.6667, 0.1667, 0.4224], ["Ga", 0.8333, 0.5, 0.4224], ["Ga", 0.0, 0.8333, 0.4224], ["Ga", 1.0, 0.3333, 0.4224], ["N", 0.0, 0.5, 0.4091], ["N", 0.1667, 0.8333, 0.4091], ["N", 0.0, 0.0, 0.4091], ["N", 0.1667, 0.3333, 0.4091], ["N", 0.3333, 0.6667, 0.4091], ["N", 0.3333, 0.1667, 0.4091], ["N", 0.5, 0.5, 0.4091], ["N", 0.6667, 0.8333, 0.4091], ["N", 0.5, 0.0, 0.4091], ["N", 0.6667, 0.3333, 0.4091], ["N", 0.8333, 0.6667, 0.4091], ["N", 0.8333, 0.1667, 0.4091], ["Ga", 0.0, 0.5, 0.3683], ["Ga", 0.1667, 0.8333, 0.3683], ["Ga", 0.0, 0.0, 0.3683], ["Ga", 0.1667, 0.3333, 0.3683], ["Ga", 0.3333, 0.6667, 0.3683], ["Ga", 0.3333, 0.1667, 0.3683], ["Ga", 0.5, 0.5, 0.3683], ["Ga", 0.6667, 0.8333, 0.3683], ["Ga", 0.5, 0.0, 0.3683], ["Ga", 0.6667, 0.3333, 0.3683], ["Ga", 0.8333, 0.6667, 0.3683], ["Ga", 0.8333, 0.1667, 0.3683], ["N", 0.1667, 0.6667, 0.3549], ["N", 0.3333, 1.0, 0.3549], ["N", 0.1667, 0.1667, 0.3549], ["N", 0.3333, 0.5, 0.3549], ["N", 0.5, 0.8333, 0.3549], ["N", 0.5, 0.3333, 0.3549], ["N", 0.6667, 0.6667, 0.3549], ["N", 0.8333, 1.0, 0.3549], ["N", 0.6667, 0.1667, 0.3549], ["N", 0.8333, 0.5, 0.3549], ["N", 0.0, 0.8333, 0.3549], ["N", 1.0, 0.3333, 0.3549], ["H", 0.3333, 1.0, 0.3337], ["H", 0.1667, 0.1667, 0.3337], ["H", 0.3333, 0.5, 0.3337], ["H", 0.5, 0.8333, 0.3337], ["H", 0.6667, 0.6667, 0.3337], ["H", 0.6667, 0.1667, 0.3337], ["H", 0.8333, 0.5, 0.3337], ["H", 0.0, 0.8333, 0.3337], ["H", 1.0, 0.3333, 0.3337], ["Ga", 0.0018, 0.5017, 0.0001], ["Ga", 0.1729, 0.8434, 0.9988], ["Ga", 0.9962, 0.0045, 0.9989], ["Ga", 0.1714, 0.3294, 0.997], ["Ga", 0.3246, 0.6561, 0.9965], ["Ga", 0.3378, 0.1688, 0.0025], ["Ga", 0.497, 0.4955, 0.0018], ["Ga", 0.6649, 0.8317, 0.0018], ["Ga", 0.4992, 0.0005, 0.0009], ["Ga", 0.6674, 0.3348, 0.0016], ["Ga", 0.834, 0.6661, 0.0015], ["Ga", 0.827, 0.1608, 0.9997], ["N", 0.166, 0.6716, 0.012], ["N", 0.3351, 0.0018, 0.0153], ["N", 0.1661, 0.164, 0.0135], ["N", 0.3301, 0.4955, 0.0135], ["N", 0.4934, 0.8277, 0.0117], ["N", 0.5039, 0.3346, 0.0153], ["N", 0.6652, 0.6639, 0.0132], ["N", 0.831, 0.9991, 0.0149], ["N", 0.6664, 0.1677, 0.0137], ["N", 0.8358, 0.5004, 0.015], ["N", 0.001, 0.8378, 0.0115], ["N", 0.0013, 0.3304, 0.0104], ["Ga", 0.1672, 0.6681, 0.0531], ["Ga", 0.3333, 0.0, 0.0549], ["Ga", 0.1661, 0.1665, 0.0539], ["Ga", 0.332, 0.4993, 0.0537], ["Ga", 0.4979, 0.8317, 0.0533], ["Ga", 0.5008, 0.3336, 0.0551], ["Ga", 0.6663, 0.666, 0.0543], ["Ga", 0.8337, 0.0003, 0.0546], ["Ga", 0.6667, 0.1669, 0.0542], ["Ga", 0.8338, 0.4999, 0.0548], ["Ga", 0.0011, 0.835, 0.0533], ["Ga", 0.0008, 0.3326, 0.0529], ["N", 0.0, 0.5, 0.0675], ["N", 0.1667, 0.8333, 0.0675], ["N", 0.0, 0.0, 0.0675], ["N", 0.1667, 0.3333, 0.0675], ["N", 0.3333, 0.6667, 0.0675], ["N", 0.3333, 0.1667, 0.0675], ["N", 0.5, 0.5, 0.0675], ["N", 0.6667, 0.8333, 0.0675], ["N", 0.5, 0.0, 0.0675], ["N", 0.6667, 0.3333, 0.0675], ["N", 0.8333, 0.6667, 0.0675], ["N", 0.8333, 0.1667, 0.0675], ["Ga", 0.0, 0.5, 0.1083], ["Ga", 0.1667, 0.8333, 0.1083], ["Ga", 0.0, 0.0, 0.1083], ["Ga", 0.1667, 0.3333, 0.1083], ["Ga", 0.3333, 0.6667, 0.1083], ["Ga", 0.3333, 0.1667, 0.1083], ["Ga", 0.5, 0.5, 0.1083], ["Ga", 0.6667, 0.8333, 0.1083], ["Ga", 0.5, 0.0, 0.1083], ["Ga", 0.6667, 0.3333, 0.1083], ["Ga", 0.8333, 0.6667, 0.1083], ["Ga", 0.8333, 0.1667, 0.1083], ["N", 0.1667, 0.6667, 0.1216], ["N", 0.3333, 1.0, 0.1216], ["N", 0.1667, 0.1667, 0.1216], ["N", 0.3333, 0.5, 0.1216], ["N", 0.5, 0.8333, 0.1216], ["N", 0.5, 0.3333, 0.1216], ["N", 0.6667, 0.6667, 0.1216], ["N", 0.8333, 1.0, 0.1216], ["N", 0.6667, 0.1667, 0.1216], ["N", 0.8333, 0.5, 0.1216], ["N", 0.0, 0.8333, 0.1216], ["N", 1.0, 0.3333, 0.1216], ["Ga", 0.1667, 0.6667, 0.1624], ["Ga", 0.3333, 1.0, 0.1624], ["Ga", 0.1667, 0.1667, 0.1624], ["Ga", 0.3333, 0.5, 0.1624], ["Ga", 0.5, 0.8333, 0.1624], ["Ga", 0.5, 0.3333, 0.1624], ["Ga", 0.6667, 0.6667, 0.1624], ["Ga", 0.8333, 1.0, 0.1624], ["Ga", 0.6667, 0.1667, 0.1624], ["Ga", 0.8333, 0.5, 0.1624], ["Ga", 0.0, 0.8333, 0.1624], ["Ga", 1.0, 0.3333, 0.1624], ["N", 0.0, 0.5, 0.1757], ["N", 0.1667, 0.8333, 0.1757], ["N", 0.0, 0.0, 0.1757], ["N", 0.1667, 0.3333, 0.1757], ["N", 0.3333, 0.6667, 0.1757], ["N", 0.3333, 0.1667, 0.1757], ["N", 0.5, 0.5, 0.1757], ["N", 0.6667, 0.8333, 0.1757], ["N", 0.5, 0.0, 0.1757], ["N", 0.6667, 0.3333, 0.1757], ["N", 0.8333, 0.6667, 0.1757], ["N", 0.8333, 0.1667, 0.1757], ["Ga", 0.0, 0.5, 0.2165], ["Ga", 0.1667, 0.8333, 0.2165], ["Ga", 0.0, 0.0, 0.2165], ["Ga", 0.1667, 0.3333, 0.2165], ["Ga", 0.3333, 0.6667, 0.2165], ["Ga", 0.3333, 0.1667, 0.2165], ["Ga", 0.5, 0.5, 0.2165], ["Ga", 0.6667, 0.8333, 0.2165], ["Ga", 0.5, 0.0, 0.2165], ["Ga", 0.6667, 0.3333, 0.2165], ["Ga", 0.8333, 0.6667, 0.2165], ["Ga", 0.8333, 0.1667, 0.2165], ["N", 0.1667, 0.6667, 0.2299], ["N", 0.3333, 1.0, 0.2299], ["N", 0.1667, 0.1667, 0.2299], ["N", 0.3333, 0.5, 0.2299], ["N", 0.5, 0.8333, 0.2299], ["N", 0.5, 0.3333, 0.2299], ["N", 0.6667, 0.6667, 0.2299], ["N", 0.8333, 1.0, 0.2299], ["N", 0.6667, 0.1667, 0.2299], ["N", 0.8333, 0.5, 0.2299], ["N", 0.0, 0.8333, 0.2299], ["N", 1.0, 0.3333, 0.2299], ["H", 0.3333, 1.0, 0.2511], ["H", 0.1667, 0.1667, 0.2511], ["H", 0.3333, 0.5, 0.2511], ["H", 0.5, 0.8333, 0.2511], ["H", 0.6667, 0.6667, 0.2511], ["H", 0.6667, 0.1667, 0.2511], ["H", 0.8333, 0.5, 0.2511], ["H", 0.0, 0.8333, 0.2511], ["H", 1.0, 0.3333, 0.2511], ["O", 0.8411, 0.4699, 0.8721], ["O", 0.2142, 0.2291, 0.7187], ["O", 0.5374, 0.0397, 0.6234], ["O", 0.7825, 0.642, 0.62], ["P", 0.5181, 0.6442, 0.7318], ["O", 0.805, 0.3224, 0.8312], ["N", 0.5626, 0.0363, 0.8328], ["O", 0.8365, 0.1891, 0.7643], ["P", 0.0701, 0.1484, 0.6997], ["O", 0.8664, 0.1524, 0.6214], ["N", 0.223, 0.6812, 0.7958], ["O", 0.1513, 0.8706, 0.808], ["O", 0.1316, 0.0578, 0.9238], ["O", 0.0959, 0.9913, 0.7676], ["P", 0.3121, 0.6702, 0.8226], ["Y", 0.7923, 0.5423, 0.7035], ["Y", 0.3954, 0.7991, 0.758], ["P", 0.0472, 0.6133, 0.6417], ["P", 0.3628, 0.3178, 0.9486], ["P", 0.9428, 0.5589, 0.8971], ["Y", 0.6915, 0.8735, 0.6945], ["O", 0.4656, 0.4518, 0.9644], ["P", 0.0701, 0.9618, 0.7971], ["O", 0.9745, 0.9961, 0.6215], ["Y", 0.9103, 0.3299, 0.664], ["O", 0.956, 0.0247, 0.714], ["O", 0.3352, 0.6013, 0.8906], ["N", 0.1983, 0.2834, 0.9577], ["O", 0.004, 0.6823, 0.7729], ["N", 0.3701, 0.3039, 0.7606], ["O", 0.3155, 0.1897, 0.6248], ["O", 0.5287, 0.1935, 0.763], ["O", 0.7689, 0.1038, 0.9628], ["P", 0.7529, 0.5187, 0.6393], ["O", 0.3715, 0.0482, 0.92], ["P", 0.3236, 0.3295, 0.6334], ["O", 0.1298, 0.1114, 0.6746], ["O", 0.2399, 0.848, 0.7425], ["O", 0.218, 0.9114, 0.9617], ["P", 0.55, 0.061, 0.6553], ["O", 0.9964, 0.7102, 0.8916], ["O", 0.7513, 0.5994, 0.7925], ["P", 0.8475, 0.0085, 0.6317], ["O", 0.5109, 0.2205, 0.8206], ["O", 0.3691, 0.3421, 0.9181], ["P", 0.7766, 0.3126, 0.8619], ["O", 0.3642, 0.3739, 0.6649], ["N", 0.8919, 0.5585, 0.6575], ["N", 0.2552, 0.7015, 0.8499], ["O", 0.1471, 0.6089, 0.726], ["O", 0.867, 0.3954, 0.7052], ["O", 0.2229, 0.8189, 0.6914], ["O", 0.0411, 0.508, 0.904], ["Y", 0.9907, 0.3794, 0.7362], ["Y", 0.203, 0.9664, 0.6619], ["N", 0.3719, 0.1853, 0.963], ["P", 0.1306, 0.1584, 0.8427], ["O", 0.8289, 0.4283, 0.7768], ["O", 0.926, 0.8788, 0.8096], ["O", 0.6958, 0.8464, 0.964], ["P", 0.2877, 0.3519, 0.74], ["P", 0.3442, 0.7358, 0.8791], ["O", 0.8383, 0.6378, 0.9632], ["N", 0.4667, 0.4685, 0.6229], ["N", 0.508, 0.8466, 0.872], ["O", 0.1205, 0.5772, 0.6654], ["P", 0.1045, 0.7191, 0.7997], ["O", 0.0899, 0.0516, 0.8665], ["O", 0.0358, 0.2693, 0.6955], ["O", 0.832, 0.2373, 0.8787], ["P", 0.7373, 0.0367, 0.7543], ["O", 0.6876, 0.1882, 0.6631], ["P", 0.3596, 0.0388, 0.9509], ["N", 0.1218, 0.7747, 0.6302], ["P", 0.8658, 0.5664, 0.7897], ["P", 0.081, 0.1456, 0.938], ["O", 0.6961, 0.3821, 0.6223], ["P", 0.5629, 0.8944, 0.841], ["Y", 0.6996, 0.7818, 0.7976], ["O", 0.2802, 0.5099, 0.822], ["O", 0.0116, 0.186, 0.839], ["Y", 0.3553, 0.7124, 0.6681], ["N", 0.4713, 0.7462, 0.7192], ["O", 0.8429, 0.0122, 0.6629], ["O", 0.6137, 0.241, 0.8678], ["O", 0.7153, 0.0376, 0.7233], ["N", 0.6463, 0.5018, 0.6641], ["N", 0.96, 0.044, 0.9608], ["N", 0.5294, 0.6614, 0.667], ["P", 0.1472, 0.747, 0.7193], ["O", 0.4232, 0.0723, 0.6647], ["O", 0.1905, 0.3271, 0.6237], ["Y", 0.6741, 0.1986, 0.7958], ["O", 0.6019, 0.3952, 0.73], ["O", 0.5172, 0.6518, 0.7642], ["O", 0.3455, 0.6925, 0.6243], ["O", 0.5961, 0.9925, 0.7702], ["O", 0.8235, 0.504, 0.9208], ["O", 0.2656, 0.5856, 0.9621], ["Y", 0.1957, 0.9406, 0.8926], ["P", 0.4981, 0.1297, 0.8453], ["N", 0.4793, 0.7698, 0.8165], ["O", 0.479, 0.0229, 0.9636], ["O", 0.6608, 0.6721, 0.7204], ["O", 0.715, 0.9212, 0.8377], ["O", 0.711, 0.8854, 0.6205], ["N", 0.7881, 0.9711, 0.9174], ["O", 0.2824, 0.7958, 0.899], ["O", 0.401, 0.4826, 0.7228], ["O", 0.1848, 0.3842, 0.7533], ["O", 0.035, 0.2187, 0.9164], ["P", 0.3717, 0.4541, 0.8403], ["O", 0.162, 0.0967, 0.8155], ["Y", 0.8774, 0.0686, 0.8775], ["P", 0.5001, 0.299, 0.7508], ["P", 0.83, 0.5019, 0.9533], ["O", 0.781, 0.9336, 0.7646], ["O", 0.9965, 0.7179, 0.7165], ["O", 0.9678, 0.609, 0.8173], ["Y", 0.2036, 0.4728, 0.9251], ["P", 0.5182, 0.527, 0.6559], ["O", 0.5416, 0.9305, 0.6693], ["P", 0.7943, 0.9883, 0.9499], ["N", 0.0014, 0.4815, 0.6213], ["N", 0.2809, 0.2988, 0.847], ["O", 0.3612, 0.0531, 0.8602], ["O", 0.9616, 0.4962, 0.9617], ["O", 0.6973, 0.3717, 0.9631]]}, "definitions": "The barrier for holes is the channel's valence edge less the insulator's, and that for electrons is the insulator's conduction edge less the channel's. By our own rule, the glass's valence edge passes over one filled level for every 20 anions, which in oxides usually puts it 0.2 to 0.7 eV under the highest, and with nitrogen can put it further. Its conduction edge passes over up to as many empty levels that are spread over fewer than ten atoms.", "run_times": ["r²SCAN and HSE06 on the channel's crystal (4 atoms): 11 s on 16 vCPUs (Intel Xeon).", "melt, quench and vibrations of the glass with PET-MAD, 6 runs (111 atoms): 2,135 to 3,174 s each on 4 vCPUs (AMD EPYC).", "r²SCAN relaxation of the glass in the DFT code, 4 runs (111 atoms): 310 to 670 s each on 16 vCPUs (AMD EPYC, Intel Xeon).", "levels of the glass in the DFT code, once with HSE06 and twice with dielectric-dependent PBE0, 4 runs (111 atoms): 219 to 534 s each on 16 vCPUs (AMD EPYC, Intel Xeon).", "r²SCAN relaxation of the glass in the DFT code, with no result, 2 runs: 648 to 773 s each on 16 vCPUs (AMD EPYC).", "melt and quench of the insulator on the channel with PET-MAD, 10 runs (296 atoms): 713 to 2,652 s each on 16 vCPUs (AMD EPYC, Intel Xeon).", "r²SCAN relaxation of the stack in the DFT code, 10 runs (386 atoms): 620 to 1,582 s each on 16 vCPUs (AMD EPYC, Intel Xeon)."]}